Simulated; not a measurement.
{"subject": "A step of wet etching: the Ge–H bond of Ge(GeH₃)₂F–H, attacked in water by H₂O₂, as an oxidant, with 3 further water molecules", "context": "The cluster is a free molecule that stands for one site of germanium, with no lattice to hold it. The etchant is met in peroxide baths. Clusters and etchants are crossed systematically, so this needn't be a workable etch, and one step's rate isn't a film's etch rate.", "cluster_smiles": "[F][Ge:1]([GeH3])([GeH3])[H:2]", "etchant_smiles": "[OH:3][OH:4]", "numbered_atoms": "1 is the centre, 2 leaves it, and 3 or an atom like it attacks, and parts from 4. Protons on N, O, S and halogens are free to move, so the names are of the starting forms.", "total_charge": 0, "method": {"search": "A learned potential (OrbMol-v2), with a correction for the solvent that we fitted to DFT, searched at random for the complexes, intermediates and saddles, with protons passing directly or by way of the other molecules. It kept only paths on which the named etchant breaks the named bond, though a water may bind the centre too, and which leave the cluster's other bonds whole. So an attack by another of the molecules, on another bond or on a capping group may be faster. Most of that search ran on a quicker network that we taught to copy the potential, which then refined the lowest. A further search sought only a 1,2-shift, in which the oxidant's O binds one end of the bond, and the other end moves on to it as the oxidant splits. All structures are closed shells, so no path by way of radicals, or of the solid's own electrons and holes, was searched.", "structures_and_vibrations": "B3LYP-D4 in PySCF, in a C-PCM continuum of water with SMD's radii (but at least 2 Å for metals), then converged the lowest candidates, followed each saddle downhill to both its ends by relaxations in short steps, and gave the vibrations, by differences of its forces. Its basis is def2-SVP on H to F, and def2-TZVP on heavier atoms without the main groups' f functions, with diffuse functions on N, chalcogens and halogens. Every structure, vibration and energy here is from DFT or beyond. ", "energies": "Final energies are single points by PySCF, in the def2-TZVPD basis with density fitting, in SMD's continuum of water at 25 °C, with SMD18's radii for Br and I and at least 2 Å for each metal. Elements past Kr have def2's scalar-relativistic core potentials, and there is no other relativity, no spin–orbit coupling and no counterpoise correction. The second continuum is C-PCM, with 1.2 times the van der Waals radii (1.32 Å for H, and at least 2.4 Å for metals) and no surface tensions. The values in a vacuum are on the same structures. There most ions with two or more negative charges don't bind their last electrons, which only the basis holds in. CCSD(T) is a composite estimate of its basis limit in a vacuum, with ωB97M-V's solvation energy added: Hartree–Fock in quadruple zeta, MP2's correlation extrapolated from triple and quadruple zeta (both by PySCF), and Psi4's DLPNO-CCSD(T) less its local MP2 in triple zeta, with its normal cut-offs, but for a tight one on pairs and looser ones on triples. The bases are jun-cc-pV(n+d)Z for H, B to F and Al to Cl, cc-pwCVnZ for the d block, and aug-cc-pwCVnZ less its highest diffuse shell for the heavier p block, with core potentials from Cu on. The d block's outer cores and the heavier p block's d shells are correlated, and other cores are frozen. On 14 small reactions of ours, the local approximation was 0.014 eV (0.6% of their mean size) from canonical CCSD(T) on average, and at most 0.04 eV (3%), and bound every complex a little too weakly.", "charges_and_bond_orders": "Charges, Wiberg's bond orders (both in intrinsic atomic orbitals) and frontier levels are ωB97M-V's in SMD. Atoms are numbered by their lines in that point's own structure, and angles are in degrees.", "free_energies": "A free energy adds to each method's energy the zero-point and thermal terms of a rigid rotor and harmonic oscillator, with Grimme's free-rotor entropy for soft modes, at 1 mol/L. Each state is the lowest arrangement that was found for it, with no symmetry number or entropy of conformers, so values are for one bond. Changes of conformer and of hydrogen bonds, the moves of protons away from an intermediate's centre or within the reactants' and products' complexes, and a metal's uptake of water are all taken to be fast.", "barriers_and_rates": "The barrier is the largest rise in free energy along the path, from the separate reactants, their complex, or any intermediate that is reached before that rise's top. B3LYP-D4, with estimated thermal terms, judges which minima off the path are so reached. But where such a minimum seemed deep enough to raise the barrier, and its way in lay within about 30 kJ/mol of that top, ωB97M-V at 25 °C settles it for all methods. Every method's barrier is along the path that is lowest by ωB97M-V, which needn't be its own lowest. Rates are Eyring's, with no tunnelling or recrossing. The continuum is that of pure water at 25 °C at every temperature, which is a rough stand-in for a hot or concentrated bath, and its own entropy is counted in the energy. Bringing molecules together costs a gas's entropy here, so a barrier from the separate reactants probably grows too fast with temperature, by roughly 15 kJ/mol in 100 K, and these rates give no reliable activation energy."}, "known_errors": "These calculations missed their check against measurements, in every method. On 31 measured rates of molecules in water, ωB97M-V's barriers are 13 kJ/mol (17%) off on average, which is over a hundredfold in rate. It orders 49 of 53 clearly different pairs of molecules' rates rightly, but its differences are about as far off as the measured ones are large. Against 19 etch rates of Si, Ge and their compounds, each taken as one site's barrier, it's 27 kJ/mol (30%) off, and orders only 16 of 21 clear pairs rightly, so it doesn't predict selectivities. Its 22 activation energies are 30 kJ/mol (51%) too low on average. No molecule tested an oxidation, fluoride's attack on Si, or any bond of Si or Ge but Si–O, and nothing tested HfO₂, ZrO₂, a low-k film or any III–V compound but AlN. For bonds of Ge, ωB97M-V rightly makes SiGe slower than Si in TMAH, but with a barrier 40 kJ/mol (46%) too high. That of Ge in H₂O₂ is 57 (83%) too high, which wrongly makes it slower than Si there, though it really etches far faster. In our oxidations by peroxides, ωB97M-V is on average 14 kJ/mol (about 12% of the barrier) above CCSD(T) at 100 highest saddles whose O–O is over 1.7 Å, by up to 49, but on average level with it at 292 shorter ones. So a barrier with a long O–O is probably too high, and its choice between two mechanisms with unlike O–O lengths is unreliable. The products' complex is the lowest oxidised form that was found, which may lie further steps beyond the last saddle. In our own tests, three new searches in place of the one, with an earlier and less thorough way of following them up, moved 102 barriers by 4 kJ/mol (6%) on average, 13 of them by over 10, and by at most 26. Converging and vibrating the structures again in a triple-zeta basis on every atom moved 21 smaller cases' barriers by 1.2 kJ/mol (1.4%) on average, and by at most 4. The forces leave out the grid's response. Adding it, on a finer grid, moved 34 structures' free energies by 0.3 kJ/mol on average (0.4% of a typical barrier), and by at most 3.", "separate_reactants": {"about": "The zero of every level is the cluster alone at 1 mol/L, and the etchant together with its waters at 1 mol/L, each in the continuum.", "cluster": {"centre": "Ge2", "centre's_charge": 0.63, "centre's_neighbours": [{"atoms": "Ge2–H5", "group": "H, which leaves", "length_ang": 1.546, "bond_order": 0.94, "charge": -0.09}, {"atoms": "Ge2–F1", "group": "F", "length_ang": 1.829, "bond_order": 0.57, "charge": -0.62, "hydrogen_bonds_accepted": 0, "angle_from_the_leaving_atom": 102}, {"atoms": "Ge2–Ge3", "group": "GeH₃", "length_ang": 2.442, "bond_order": 0.97, "charge": 0.28, "angle_from_the_leaving_atom": 113}, {"atoms": "Ge2–Ge4", "group": "GeH₃", "length_ang": 2.442, "bond_order": 0.97, "charge": 0.28, "angle_from_the_leaving_atom": 113}], "highest_filled_eV": -9.342, "lowest_empty_eV": 1.012}, "etchant_with_its_waters": {"molecules": "H₂O₂ + 3 H₂O", "highest_filled_eV": -10.452}}, "mechanism": "oxidation in several steps", "lowest_path_found": [{"point": "the reactants' complex", "molecules": "Ge₃H₇F + H₂O₂ + 3 H₂O", "free_energy_at_25_C_kJ_per_mol": {"ωB97M-V": 25.9, "PBE0-D3(BJ)": 24.9, "r²SCAN-D4": 22.4, "LC-ωPBE-D3(BJ)": 28.5, "ωB97M-V in C-PCM": 39.5}, "energy_without_thermal_terms_by_ωB97M-V_kJ_per_mol": -31.8, "centre": "Ge2", "centre's_charge": 0.6, "centre's_neighbours": [{"atoms": "Ge2–H5", "group": "H, which leaves", "length_ang": 1.544, "bond_order": 0.95, "charge": -0.07}, {"atoms": "Ge2–F1", "group": "F", "length_ang": 1.859, "bond_order": 0.53, "charge": -0.57, "hydrogen_bonds_accepted": 2, "angle_from_the_leaving_atom": 100}, {"atoms": "Ge2–Ge3", "group": "GeH₃", "length_ang": 2.444, "bond_order": 0.97, "charge": 0.28, "angle_from_the_leaving_atom": 113}, {"atoms": "Ge2–Ge4", "group": "GeH₃", "length_ang": 2.443, "bond_order": 0.97, "charge": 0.28, "angle_from_the_leaving_atom": 114}], "imaginary_modes_counted_as_real_per_cm": ["19i"]}, {"point": "saddle 1", "what": "Between the two ends of its descents, Ge2–O6 forms, H18 moves from O6 to O10 and H20 moves from O10 to O8.", "unstable_mode_per_cm": "445i", "that_mode_mostly_changes": ["O10–H20", "O8–H20"], "free_energy_at_25_C_kJ_per_mol": {"ωB97M-V": 66.6, "PBE0-D3(BJ)": 61.9, "r²SCAN-D4": 47.2, "LC-ωPBE-D3(BJ)": 64.1, "ωB97M-V in C-PCM": 72.0}, "energy_without_thermal_terms_by_ωB97M-V_kJ_per_mol": 15.8, "note": "By ωB97M-V, with the thermal terms, it lies under a neighbouring minimum, and so is no barrier from that side.", "centre": "Ge2", "centre's_charge": 0.57, "centre's_neighbours": [{"atoms": "Ge2–H5", "group": "H, which leaves", "length_ang": 1.542, "bond_order": 0.92, "charge": -0.1}, {"atoms": "Ge2–F1", "group": "F", "length_ang": 2.061, "bond_order": 0.31, "charge": -0.68, "hydrogen_bonds_accepted": 1, "angle_from_the_leaving_atom": 86}, {"atoms": "Ge2–Ge3", "group": "GeH₃", "length_ang": 2.443, "bond_order": 0.95, "charge": 0.25, "angle_from_the_leaving_atom": 123}, {"atoms": "Ge2–Ge4", "group": "GeH₃", "length_ang": 2.435, "bond_order": 0.97, "charge": 0.27, "angle_from_the_leaving_atom": 117}, {"atoms": "Ge2–O6", "group": "O(O)", "length_ang": 2.057, "bond_order": 0.42, "charge": -0.52, "hydrogen_bonds_accepted": 1, "angle_from_the_leaving_atom": 88}], "other_changing_bonds": [{"atoms": "O6–H18", "length_ang": 1.55, "bond_order": 0.18}, {"atoms": "O8–H20", "length_ang": 1.158, "bond_order": 0.47}, {"atoms": "O10–H18", "length_ang": 1.026, "bond_order": 0.66}, {"atoms": "O10–H20", "length_ang": 1.268, "bond_order": 0.37}]}, {"point": "intermediate 1", "what": "an adduct", "molecules": "Ge₃H₈O₂F⁻ + H₃O⁺ + 2 H₂O", "free_energy_at_25_C_kJ_per_mol": {"ωB97M-V": 70.5, "PBE0-D3(BJ)": 67.3, "r²SCAN-D4": 54.1, "LC-ωPBE-D3(BJ)": 68.8, "ωB97M-V in C-PCM": 77.2}, "energy_without_thermal_terms_by_ωB97M-V_kJ_per_mol": 13.1, "centre": "Ge2", "centre's_charge": 0.58, "centre's_neighbours": [{"atoms": "Ge2–H5", "group": "H, which leaves", "length_ang": 1.542, "bond_order": 0.92, "charge": -0.1}, {"atoms": "Ge2–F1", "group": "F", "length_ang": 2.107, "bond_order": 0.28, "charge": -0.68, "hydrogen_bonds_accepted": 1, "angle_from_the_leaving_atom": 85}, {"atoms": "Ge2–Ge3", "group": "GeH₃", "length_ang": 2.442, "bond_order": 0.96, "charge": 0.25, "angle_from_the_leaving_atom": 122}, {"atoms": "Ge2–Ge4", "group": "GeH₃", "length_ang": 2.436, "bond_order": 0.96, "charge": 0.27, "angle_from_the_leaving_atom": 118}, {"atoms": "Ge2–O6", "group": "O(O)", "length_ang": 2.023, "bond_order": 0.46, "charge": -0.53, "hydrogen_bonds_accepted": 1, "angle_from_the_leaving_atom": 84}]}, {"point": "saddle 2", "what": "Between the two ends of its descents, H5–O6 forms, Ge2–H5 breaks and O6–O7 breaks.", "unstable_mode_per_cm": "736i", "that_mode_mostly_changes": ["H5–O6"], "free_energy_at_25_C_kJ_per_mol": {"ωB97M-V": 144.5, "PBE0-D3(BJ)": 132.5, "r²SCAN-D4": 103.5, "LC-ωPBE-D3(BJ)": 164.3, "ωB97M-V in C-PCM": 153.2}, "energy_without_thermal_terms_by_ωB97M-V_kJ_per_mol": 91.1, "centre": "Ge2", "centre's_charge": 0.7, "centre's_neighbours": [{"atoms": "Ge2–H5", "group": "H, which leaves", "length_ang": 1.618, "bond_order": 0.68, "charge": -0.03}, {"atoms": "Ge2–F1", "group": "F", "length_ang": 1.898, "bond_order": 0.46, "charge": -0.66, "hydrogen_bonds_accepted": 0, "angle_from_the_leaving_atom": 92}, {"atoms": "Ge2–Ge3", "group": "GeH₃", "length_ang": 2.444, "bond_order": 0.95, "charge": 0.27, "angle_from_the_leaving_atom": 115}, {"atoms": "Ge2–Ge4", "group": "GeH₃", "length_ang": 2.44, "bond_order": 0.95, "charge": 0.26, "angle_from_the_leaving_atom": 118}, {"atoms": "Ge2–O6", "group": "O(O)", "length_ang": 2.059, "bond_order": 0.42, "charge": -0.51, "hydrogen_bonds_accepted": 1, "angle_from_the_leaving_atom": 52}], "other_changing_bonds": [{"atoms": "H5–O6", "length_ang": 1.671, "bond_order": 0.21}, {"atoms": "O6–O7", "length_ang": 1.709, "bond_order": 0.65}]}, {"point": "the products' complex", "molecules": "Ge₃H₇OF + 4 H₂O", "free_energy_at_25_C_kJ_per_mol": {"ωB97M-V": -359.7, "PBE0-D3(BJ)": -359.4, "r²SCAN-D4": -362.4, "LC-ωPBE-D3(BJ)": -358.7, "ωB97M-V in C-PCM": -352.1}, "energy_without_thermal_terms_by_ωB97M-V_kJ_per_mol": -421.8, "centre": "Ge2", "centre's_charge": 0.94, "centre's_neighbours": [{"atoms": "Ge2–H5", "group": "H(O), which leaves", "length_ang": 2.368, "bond_order": 0, "charge": 0.38}, {"atoms": "Ge2–F1", "group": "F", "length_ang": 1.842, "bond_order": 0.54, "charge": -0.59, "hydrogen_bonds_accepted": 1}, {"atoms": "Ge2–Ge3", "group": "GeH₃", "length_ang": 2.445, "bond_order": 0.94, "charge": 0.29}, {"atoms": "Ge2–Ge4", "group": "GeH₃", "length_ang": 2.45, "bond_order": 0.93, "charge": 0.29}, {"atoms": "Ge2–O7", "group": "OH", "length_ang": 1.808, "bond_order": 0.8, "charge": -0.84, "hydrogen_bonds_accepted": 1}]}], "barrier": {"at_25_C_kJ_per_mol": {"ωB97M-V": 144.5, "PBE0-D3(BJ)": 132.5, "r²SCAN-D4": 103.5, "LC-ωPBE-D3(BJ)": 164.3, "ωB97M-V in C-PCM": 153.2}, "range_over_the_methods_kJ_per_mol": 60.8, "that_range_as_percent_of_ωB97M-V's_barrier": 42, "by_ωB97M-V_it_runs": "from the separate reactants to saddle 2", "its_parts_by_ωB97M-V_kJ_per_mol": {"energy_in_a_vacuum": 77.6, "the_continuum": 13.6, "zero_point_energy": -0.2, "thermal_enthalpy": 0.5, "minus_T_times_entropy": 53.1}, "the_same_rise_by_the_structures'_B3LYP-D4_kJ_per_mol": 131.6}, "rates": [{"celsius": 25, "barrier_by_ωB97M-V_kJ_per_mol": 144.5, "log10_of_the_rate_per_second_with_1_mol_per_L_of_etchant": {"ωB97M-V": -12.5, "PBE0-D3(BJ)": -10.4, "r²SCAN-D4": -5.3, "LC-ωPBE-D3(BJ)": -16.0, "ωB97M-V in C-PCM": -14.1}, "log10_of_the_dilute_rate_constant_from_the_separate_reactants_by_ωB97M-V_L_per_mol_s": -12.5}, {"celsius": 80, "barrier_by_ωB97M-V_kJ_per_mol": 154.7, "log10_of_the_rate_per_second_with_1_mol_per_L_of_etchant": {"ωB97M-V": -10.0, "PBE0-D3(BJ)": -8.2, "r²SCAN-D4": -4.0, "LC-ωPBE-D3(BJ)": -12.9, "ωB97M-V in C-PCM": -11.3}}], "another_path": {"mechanism": "oxidation in one step", "points": ["the reactants' complex", {"point": "saddle 3", "what": "Between the two ends of its descents, Ge2–O6 forms, H5–O6 forms, Ge2–H5 breaks, O6–O7 breaks, H17 moves from O8 to O7, H20 moves from O9 to O8, H21 moves from O10 to O9 and H23 moves from O6 to O10.", "unstable_mode_per_cm": "723i", "that_mode_mostly_changes": ["H5–O6"], "free_energy_at_25_C_kJ_per_mol": {"ωB97M-V": 152.1, "PBE0-D3(BJ)": 138.4, "r²SCAN-D4": 111.4, "LC-ωPBE-D3(BJ)": 171.2, "ωB97M-V in C-PCM": 155.8}, "energy_without_thermal_terms_by_ωB97M-V_kJ_per_mol": 96.8, "centre": "Ge2", "centre's_charge": 0.7, "centre's_neighbours": [{"atoms": "Ge2–H5", "group": "H, which leaves", "length_ang": 1.613, "bond_order": 0.69, "charge": -0.04}, {"atoms": "Ge2–F1", "group": "F", "length_ang": 1.893, "bond_order": 0.46, "charge": -0.66, "hydrogen_bonds_accepted": 0, "angle_from_the_leaving_atom": 92}, {"atoms": "Ge2–Ge3", "group": "GeH₃", "length_ang": 2.438, "bond_order": 0.95, "charge": 0.27, "angle_from_the_leaving_atom": 118}, {"atoms": "Ge2–Ge4", "group": "GeH₃", "length_ang": 2.44, "bond_order": 0.95, "charge": 0.26, "angle_from_the_leaving_atom": 117}, {"atoms": "Ge2–O6", "group": "O(O)", "length_ang": 2.067, "bond_order": 0.41, "charge": -0.5, "hydrogen_bonds_accepted": 1, "angle_from_the_leaving_atom": 53}], "other_changing_bonds": [{"atoms": "H5–O6", "length_ang": 1.688, "bond_order": 0.2}, {"atoms": "O6–O7", "length_ang": 1.696, "bond_order": 0.66}, {"atoms": "O7–H17", "length_ang": 1.043, "bond_order": 0.62}, {"atoms": "O8–H17", "length_ang": 1.492, "bond_order": 0.21}]}, "the products' complex"], "barrier_at_25_C_kJ_per_mol": {"ωB97M-V": 152.1, "PBE0-D3(BJ)": 138.4, "r²SCAN-D4": 111.4, "LC-ωPBE-D3(BJ)": 171.2, "ωB97M-V in C-PCM": 155.8}}, "other_minima": [{"point": "intermediate 2", "what": "an adduct", "molecules": "Ge₃H₉OF + H₂O₂ + 2 H₂O", "free_energy_at_25_C_kJ_per_mol": {"ωB97M-V": 26.1, "PBE0-D3(BJ)": 30.0, "r²SCAN-D4": 26.2, "LC-ωPBE-D3(BJ)": 27.9, "ωB97M-V in C-PCM": 27.6}, "energy_without_thermal_terms_by_ωB97M-V_kJ_per_mol": -30.7, "centre": "Ge2", "centre's_charge": 0.58, "centre's_neighbours": [{"atoms": "Ge2–H5", "group": "H, which leaves", "length_ang": 1.536, "bond_order": 0.94, "charge": -0.08}, {"atoms": "Ge2–F1", "group": "F", "length_ang": 1.901, "bond_order": 0.47, "charge": -0.62, "hydrogen_bonds_accepted": 1, "angle_from_the_leaving_atom": 95}, {"atoms": "Ge2–Ge3", "group": "GeH₃", "length_ang": 2.439, "bond_order": 0.97, "charge": 0.28, "angle_from_the_leaving_atom": 118}, {"atoms": "Ge2–Ge4", "group": "GeH₃", "length_ang": 2.436, "bond_order": 0.97, "charge": 0.29, "angle_from_the_leaving_atom": 117}, {"atoms": "Ge2–O9", "group": "OH₂", "length_ang": 2.53, "bond_order": 0.16, "charge": -0.76, "hydrogen_bonds_accepted": 0, "angle_from_the_leaving_atom": 78}]}], "rival_saddles": [{"between_the_same_states_as": "saddle 3", "point": "saddle 4", "what": "Between the two ends of its descents, Ge2–O6 forms, H5–O6 forms, Ge2–H5 breaks, O6–O7 breaks, H17 moves from O9 to O8, H19 moves from O6 to O10, H22 moves from O10 to O9 and H23 moves from O8 to O7.", "unstable_mode_per_cm": "878i", "that_mode_mostly_changes": ["H5–O6", "Ge2–H5"], "free_energy_at_25_C_kJ_per_mol": {"ωB97M-V": 163.7, "PBE0-D3(BJ)": 125.9, "r²SCAN-D4": 84.1, "LC-ωPBE-D3(BJ)": 189.2, "ωB97M-V in C-PCM": 174.8}, "energy_without_thermal_terms_by_ωB97M-V_kJ_per_mol": 116.9, "centre": "Ge2", "centre's_charge": 0.65, "centre's_neighbours": [{"atoms": "Ge2–H5", "group": "H, which leaves", "length_ang": 1.676, "bond_order": 0.59, "charge": 0.05}, {"atoms": "Ge2–F1", "group": "F", "length_ang": 1.832, "bond_order": 0.57, "charge": -0.58, "hydrogen_bonds_accepted": 1, "angle_from_the_leaving_atom": 100}, {"atoms": "Ge2–Ge3", "group": "GeH₃", "length_ang": 2.453, "bond_order": 0.94, "charge": 0.31, "angle_from_the_leaving_atom": 112}, {"atoms": "Ge2–Ge4", "group": "GeH₃", "length_ang": 2.456, "bond_order": 0.94, "charge": 0.32, "angle_from_the_leaving_atom": 108}, {"atoms": "Ge2–O6", "group": "OH(O)", "length_ang": 2.931, "bond_order": 0.13, "charge": -0.47, "hydrogen_bonds_accepted": 0, "angle_from_the_leaving_atom": 10}], "other_changing_bonds": [{"atoms": "H5–O6", "length_ang": 1.31, "bond_order": 0.32}, {"atoms": "O6–O7", "length_ang": 1.788, "bond_order": 0.63}]}], "net_reaction": {"about": "That bond's reaction with the neutral reagent, between separate molecules in the continuum with no explicit water, each at 1 mol/L but for water, which is pure. The path's own products may differ from these, as by taking up water. Against eight measured equilibria, ωB97M-V's net reactions are 28 kJ/mol (109%) too favourable for the four in which HF replaces a borate's OH, and 6 (47%) off on average for the rest.", "smiles": "OO + [F][GeH]([GeH3])[GeH3] >> O + [OH][Ge]([F])([GeH3])[GeH3]", "free_energy_at_25_C_kJ_per_mol": {"ωB97M-V": -375.9, "PBE0-D3(BJ)": -370.6, "r²SCAN-D4": -373.7, "LC-ωPBE-D3(BJ)": -375.7, "CCSD(T)": -385.6, "ωB97M-V in C-PCM": -368.6}, "energy_without_thermal_terms_by_ωB97M-V_kJ_per_mol": -394.2}, "other_saddles_or_held_points": {"about": "These are the structures' own B3LYP-D4 energies, with no thermal terms, above the reactants' complex. None is on the paths above.", "list": [{"between": ["the reactants' complex", "intermediate 2"], "is_a_saddle": false, "energy_kJ_per_mol": 16.1, "changing_bonds_ang": ["Ge–O 3.46"]}]}, "starts_in_the_search": 12640, "series": ["Ge–H, with F or GeH₃ on the centre, in which what changes is the number of GeH₃ groups on the centre", "MF–H with two M′H₃ groups, in which what changes is the elements M and M′", "Ge(GeH₃)₂F–H with each etchant"], "structures_ang": {"the separate cluster": ["F 1.054 2.004 -0.626", "Ge 0.324 0.703 0.434", "Ge -2.019 0.605 -0.248", "Ge 1.699 -1.270 0.008", "H 0.530 1.302 1.844", "H -2.104 0.180 -1.725", "H -2.745 -0.435 0.626", "H -2.685 1.982 -0.069", "H 3.180 -0.958 0.292", "H 1.537 -1.699 -1.462", "H 1.228 -2.412 0.928"], "the reactants' complex": ["F -0.233 -0.764 1.544", "Ge 1.609 -0.651 1.316", "Ge 2.112 1.724 1.600", "Ge 2.014 -1.685 -0.860", "H 2.071 -1.516 2.509", "O -2.526 -0.076 -1.758", "O -3.422 0.514 -0.792", "O -0.320 1.658 -1.707", "O -1.525 1.633 0.801", "O -1.644 -2.181 -0.368", "H 1.797 2.496 0.309", "H 1.287 2.289 2.769", "H 3.615 1.844 1.919", "H 3.518 -1.554 -1.164", "H 1.618 -3.172 -0.827", "H 1.205 -0.954 -1.943", "H -2.221 -0.908 -1.290", "H -2.794 0.961 -0.157", "H -1.041 1.007 -1.864", "H 0.490 1.125 -1.686", "H -0.951 1.798 0.018", "H -1.130 0.839 1.209", "H -2.364 -2.675 0.053", "H -1.165 -1.752 0.369"], "saddle 1": ["F 0.890 -1.687 1.470", "Ge 0.799 -0.589 -0.273", "Ge -1.465 -1.453 -0.586", "Ge 2.680 -1.797 -1.238", "H 1.125 0.639 0.601", "O 0.474 0.695 -1.847", "O 1.625 1.557 -2.052", "O -1.446 1.935 1.618", "O -0.635 -0.142 2.921", "O -1.356 2.167 -0.792", "H -2.419 -0.955 0.518", "H -2.057 -1.046 -1.952", "H -1.420 -2.994 -0.520", "H 2.821 -1.499 -2.745", "H 4.005 -1.420 -0.541", "H 2.467 -3.315 -1.061", "H 1.643 2.111 -1.249", "H -0.643 1.597 -1.261", "H -1.101 1.076 2.060", "H -1.374 1.989 0.464", "H -1.402 -0.660 3.209", "H -0.057 -0.781 2.419", "H -2.212 1.899 -1.164", "H -0.940 2.673 1.998"], "intermediate 1": ["F 0.923 -1.509 1.570", "Ge 0.845 -0.414 -0.228", "Ge -1.433 -1.266 -0.437", "Ge 2.683 -1.740 -1.119", "H 1.182 0.806 0.654", "O 0.736 0.947 -1.721", "O 0.344 0.346 -2.981", "O -1.334 2.067 1.804", "O -0.451 0.084 3.038", "O -1.302 2.296 -0.695", "H -2.261 -0.929 0.820", "H -2.182 -0.703 -1.663", "H -1.391 -2.805 -0.568", "H 3.029 -1.315 -2.563", "H 3.948 -1.571 -0.251", "H 2.310 -3.237 -1.133", "H 1.200 0.081 -3.363", "H -0.552 1.815 -1.161", "H -0.939 1.191 2.261", "H -1.282 2.093 0.749", "H -1.199 -0.414 3.401", "H 0.085 -0.578 2.502", "H -2.118 1.921 -1.062", "H -0.840 2.833 2.145"], "saddle 2": ["F 0.047 3.520 0.010", "Ge -0.146 1.664 0.357", "Ge -2.345 1.746 1.419", "Ge 0.212 0.893 -1.930", "H 1.112 1.663 1.374", "O 0.678 0.050 1.335", "O 0.188 -1.587 1.295", "O -2.155 -1.482 0.112", "O 3.169 -0.291 0.089", "O 1.843 -2.591 -0.467", "H -2.471 0.651 2.494", "H -3.459 1.560 0.371", "H -2.525 3.127 2.083", "H -0.129 -0.606 -2.049", "H -0.681 1.690 -2.902", "H 1.687 1.100 -2.330", "H 1.441 -2.556 -1.349", "H -0.719 -1.529 0.851", "H 0.805 -1.993 0.597", "H -2.485 -2.375 -0.078", "H 3.171 0.329 -0.656", "H 2.333 -0.089 0.574", "H -2.036 -1.072 -0.761", "H 2.466 -1.822 -0.437"], "the products' complex": ["F -0.117 -0.481 1.656", "Ge 0.567 -1.335 0.174", "Ge 2.934 -1.657 0.695", "Ge -1.106 -3.058 -0.314", "H -0.424 0.160 -1.371", "O 1.673 2.341 -0.394", "O 0.508 -0.023 -1.069", "O -2.049 0.501 -1.774", "O -0.272 2.306 1.587", "O -2.540 2.460 0.062", "H 3.574 -0.268 0.868", "H 3.051 -2.471 1.993", "H 3.593 -2.411 -0.470", "H -2.465 -2.369 -0.530", "H -1.180 -4.031 0.873", "H -0.675 -3.802 -1.588", "H 2.558 2.144 -0.050", "H 1.316 1.465 -0.691", "H -2.562 -0.275 -1.499", "H -2.283 1.211 -1.122", "H 0.460 2.442 0.940", "H -0.254 1.341 1.739", "H -2.585 3.343 -0.336", "H -1.721 2.468 0.623"], "saddle 3": ["F -2.536 2.213 1.402", "Ge -0.904 1.392 0.902", "Ge 0.629 3.207 1.452", "Ge -1.471 0.899 -1.419", "H -1.095 0.206 1.978", "O 0.432 -0.123 1.339", "O 1.987 -0.383 0.711", "O 1.753 -1.360 -1.614", "O -0.492 -2.836 -1.655", "O -0.529 -2.687 1.049", "H 0.688 3.422 2.977", "H 0.183 4.518 0.777", "H 2.040 2.837 0.948", "H -2.343 -0.370 -1.505", "H -0.197 0.696 -2.256", "H -2.268 2.085 -1.997", "H 1.852 -0.770 -0.248", "H 2.285 0.540 0.602", "H 2.491 -1.973 -1.758", "H 0.926 -1.914 -1.691", "H -0.615 -2.826 -0.669", "H -1.217 -2.293 -2.001", "H -0.206 -1.761 1.187", "H -1.392 -2.719 1.489"], "intermediate 2": ["F 1.686 0.361 -1.925", "Ge 1.294 0.076 -0.087", "Ge -0.287 -1.765 -0.333", "Ge 3.518 -0.401 0.781", "H 0.732 1.484 0.163", "O -2.238 1.500 -0.773", "O -3.325 0.604 -1.061", "O -1.735 1.250 1.983", "O 0.638 -0.024 2.355", "O -0.710 1.106 -2.926", "H -0.477 -2.107 -1.824", "H 0.264 -3.003 0.402", "H -1.656 -1.417 0.284", "H 4.029 0.779 1.631", "H 4.499 -0.650 -0.381", "H 3.454 -1.662 1.665", "H -1.621 1.356 -1.552", "H -3.043 -0.225 -0.627", "H -1.860 1.317 1.009", "H -2.523 0.785 2.303", "H -0.265 0.382 2.304", "H 0.503 -0.923 2.690", "H -1.072 0.353 -3.418", "H 0.195 0.823 -2.662"], "saddle 4": ["F 1.666 0.587 -0.643", "Ge 1.338 -0.896 0.382", "Ge 1.261 -2.765 -1.205", "Ge 2.920 -0.723 2.253", "H -0.182 -0.503 0.969", "O -1.353 0.083 1.007", "O -2.924 0.917 1.185", "O -2.015 3.114 -0.128", "O -0.424 1.886 -2.013", "O -1.933 -0.342 -1.569", "H 2.685 -3.001 -1.734", "H 0.309 -2.410 -2.358", "H 0.755 -3.999 -0.441", "H 4.345 -0.890 1.698", "H 2.748 0.655 2.911", "H 2.587 -1.849 3.244", "H -0.928 2.390 -1.327", "H -2.863 1.014 2.151", "H -1.584 -0.140 0.051", "H -1.540 3.673 0.505", "H 0.362 1.543 -1.548", "H -1.395 0.430 -1.884", "H -2.359 2.350 0.408", "H -1.476 -1.125 -1.916"]}, "run_times": ["search by a learned potential (OrbMol-v2) plus a model of solvation, 2 runs (24 atoms): 244 to 688 s each on 32 vCPUs (AMD EPYC).", "convergence of saddles, with the descents to their ends, by B3LYP-D4 in C-PCM water, in PySCF, 9 runs (24 atoms): 61 to 1,936 s each on 8 vCPUs (AMD EPYC, Intel Xeon).", "relaxation of the lowest candidates by B3LYP-D4 in C-PCM water, in PySCF, 5 runs (24 atoms): 326 to 482 s each on 8 vCPUs (AMD EPYC, Intel Xeon).", "vibrations by B3LYP-D4 in C-PCM water, in PySCF, 9 runs (12 to 24 atoms): 124 to 1,128 s each on 16 vCPUs (AMD EPYC, Intel Xeon).", "def2-TZVPD single points in PySCF, in four functionals in SMD water, and in ωB97M-V also in C-PCM and a vacuum, 16 runs (3 to 24 atoms): 18 to 1,271 s each on 4 vCPUs (AMD EPYC, Intel Xeon).", "search by a learned potential (OrbMol-v2) plus a model of solvation, 5 runs (11 to 24 atoms): 44 to 556 s each on 16 vCPUs (AMD EPYC, Intel Xeon).", "relaxation of the lowest candidates by B3LYP-D4 in C-PCM water, in PySCF, 5 runs (3 to 13 atoms): 17 to 145 s each on 4 vCPUs (AMD EPYC).", "vibrations by B3LYP-D4 in C-PCM water, in PySCF, 4 runs (3 to 13 atoms): 7 to 311 s each on 4 vCPUs (AMD EPYC, Intel Xeon).", "search by a learned potential (OrbMol-v2) plus a model of solvation, 2 runs (3 to 4 atoms): 10 to 60 s each on 4 vCPUs (AMD EPYC)."]}